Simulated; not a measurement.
{"formula": "TiO", "space_group": "Pmm2", "property": "magnetic ground state among collinear orders", "method": {"name": "r²SCAN+U (U = 1.4 eV on Ti)", "program": "dft", "known_error": "On oxides and halides with a U in our tests, it told rightly whether a magnet has a net moment or is an antiferromagnet in 158 of 184, missed measured ordered moments by 0.3 μB on average, and gave an order to 10 of 11 that really have none. Its competing phases and elements may have used any of our builds. Put on one zero, their energies agreed within 0.13 meV per atom in nine of ten, but about one magnetic run in fifty ended in another state."}, "notes": ["The moments are spins alone, and a site's is that within a sphere whose radius is about 0.4 of its atom's shortest bond.", "A label such as Ti2 counts that element's sites, in the structure's order.", "A U can give moments to a compound with one d electron that really has none, as it does the metal SrVO₃, and VO₂, whose ions really pair."], "caution": "Some of these results are doubtful; see the notes after them.", "structure": {"cell": {"a": 3.003, "b": 6.55, "c": 3.817}, "sites": [["Ti", "1a", 0, 0, 0], ["Ti", "2h", 0.5, 0.2771, 0.4714], ["O", "1b", 0, 0.5, 0.4697], ["O", "2h", 0.5, 0.2121, 0.9695]], "relaxed_in": "r²SCAN+U (U = 1.4 eV on Ti)", "starting_structure": "a calculated one from the Open Quantum Materials Database"}, "values": {"magnetic_order": "antiferromagnetic", "kind_of_order_is_decided_in_this_method": true, "net_moment_μB_per_formula_unit": 0.0, "site_moments_μB": {"Ti2": [0.6, -0.6]}, "list_of_orders": [{"order": "the ground state's order (spins opposed in all of the Ti2–Ti2 pairs at 2.92 Å, all at 3.00 Å, none at 3.82 Å and none at 4.19 Å)", "energy_meV_per_magnetic_atom": -126}, {"order": "spins opposed in none of the Ti2–Ti2 pairs at 2.92 Å, all at 3.00 Å, all at 3.82 Å and all at 4.19 Å", "energy_meV_per_magnetic_atom": -62}, {"order": "spins opposed in none of the Ti2–Ti2 pairs at 2.92 Å, half of the Ti1–Ti2 pairs at 2.96 Å, all of the Ti2–Ti2 pairs at 3.00 Å, none of the Ti1–Ti1 pairs at 3.82 Å, none of the Ti2–Ti2 pairs at 3.82 Å and all at 4.19 Å (0.4 to 0.7 μB on Ti)", "energy_meV_per_magnetic_atom": -14.2}, {"order": "spins opposed in none of the Ti2–Ti2 pairs at 2.92 Å, all of the Ti1–Ti2 pairs at 2.96 Å, none of the Ti2–Ti2 pairs at 3.00 Å, none of the Ti1–Ti1 pairs at 3.82 Å, none of the Ti2–Ti2 pairs at 3.82 Å and none at 4.19 Å (0.2 μB on Ti)", "energy_meV_per_magnetic_atom": 0}]}, "ground_state": {"method": "r²SCAN+U", "program": "dft", "energy_above_hull_meV_per_atom": 75}, "notes_on_the_results": {"notes": ["By their coarse meshes of k-points, the list's energies can be several meV off.", "Another structure of this formula, one from the Materials Project in space group P-62m, lies 63 meV per atom below the crystal.", "The lowest calculated mixture of competing phases rests on the fitted energy of Ti, with which that metal's compounds are usually off by 0.1 eV for each of its atoms, and seldom by over 0.3. Alloys and other metal-rich compounds of Ti are left out in r²SCAN+U, and one of them might lower the mixture.", "Spins are opposed in all of the Ti2–Ti2 pairs at 2.92 Å and in all at 3.00 Å. The spins form alternating (120) layers, 2.2 Å apart. The pairs that O bridges at over 140° are Ti–O–Ti at 3.82 Å (155°) and 4.19 Å (180°), all parallel.", "This is the lowest state found from 26 collinear starts. The list's distances and energies, per magnetic atom, are from rougher runs with fewer k-points, on one structure close to the final one. With the two compared states relaxed and with the full k-points, this state lies 73 meV per magnetic atom below the state without moments. The list leaves out further states, from +0.2 up. The atoms that count as magnetic here are 2/3 of the Ti.", "The electrons with a U may settle in several states, and this is the lowest that a search found in this cell. The orbitals with a U have less symmetry than the starting structure, and the atoms were free to follow.", "The crystal comes out as a metal with its U, which suits insulators: a U favours moments, and an order of charges or orbitals that would open a gap can be missed."]}}